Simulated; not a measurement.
{"formula": "Na2TlYI6", "space_group": "R3", "property": "relaxed structure and formation energy", "method": {"name": "r²SCAN+rVV10", "program": "our DFT code"}, "notes": ["A learned potential took the relaxation's first steps, and DFT finished it. No distortion of lower symmetry was looked for, except any that an order of spins or orbitals brings, so the crystal may be unstable against one.", "The values with spin–orbit coupling rest on a further run, with no atom moved. All the others leave it out. In our tests on six compounds, our DFT code and VASP differed by 0.01 eV per atom on average in the coupling's effect on the formation energy.", "The hull is built from a list of measured and predicted phases of these elements, in the same method. Most of those were relaxed by a learned potential and then loosely by DFT, which in a few left the potential's cell as it was.", "In our tests the cohesive energies of 22 transition metals missed by 0.4 eV per atom on average, and a compound carries its elements' errors in proportion.", "Without spin–orbit coupling, which lowers free atoms of Tl, Pb, Bi and Po, the cohesive energy is too high.", "A label such as Na1 counts that element's sites, in the structure's order.", "The formation energy is relative to bcc Na, hcp Tl, hcp Y (ferromagnetic in r²SCAN+rVV10, unlike the real metal; the moments lower that metal by about 40 meV per Y atom) and solid I₂.", "Our list of phases has no other structure of this formula, so none was compared.", "The gap of a halide in r²SCAN+rVV10 is typically 25 to 35% too narrow, by our tests.", "With spin–orbit coupling a gap in r²SCAN+rVV10 is usually too narrow, so it needn't be nearer the real one than the gap without."], "values": {"formation_energy_eV_per_atom": -1.353, "energy_above_hull_meV_per_atom": 36, "cohesive_energy_eV_per_atom": 3.12, "band_gap_eV": 3.21, "gap_is_direct": false, "least_direct_gap_eV": 3.36, "density_g_per_cm3": 4.56, "volume_Å3_per_atom": 40.09, "magnetic_order": "none", "formation_energy_with_spin_orbit_eV_per_atom": -1.322, "band_gap_with_spin_orbit_eV": 2.93, "least_direct_gap_with_spin_orbit_eV": 3.07, "dimensions_of_bonding": 3, "is_polar": true, "nearest_neighbours_Å": {"Y–I": 3.03, "Na–I": 3.14, "Tl–I": 3.37}, "neighbours": {"Na1": "6 I (3 at 3.14 and 3 at 3.21 Å) [NaI₆ octahedron, angles 82 to 94°]", "Na2": "6 I (3 at 3.16 and 3 at 3.25 Å) [NaI₆ octahedron, angles 79 to 96°]", "Tl": "6 I (3 at 3.37 and 3 at 3.54 Å) [TlI₆ octahedron, angles 82 to 101°]", "Y": "6 I (3 at 3.03 and 3 at 3.04 Å) [YI₆ octahedron, angles 86 to 94°]", "I1": "1 Y at 3.03 Å, 2 Na at 3.16 and 3.21 Å and 1 Tl at 3.54 Å", "I2": "1 Y at 3.04 Å, 2 Na at 3.14 and 3.25 Å and 1 Tl at 3.37 Å"}, "lowest_mixture_of_other_formulas": [{"formula": "NaI", "space_group": "Fm-3m", "share_of_atoms": 0.4, "formation_energy_eV_per_atom": -1.472, "structure_is_from": "the Materials Project"}, {"formula": "Tl2YI5", "space_group": "Pnma", "share_of_atoms": 0.4, "formation_energy_eV_per_atom": -1.189, "structure_is_from": "Alexandria"}, {"formula": "YI3", "space_group": "R-3", "share_of_atoms": 0.2, "formation_energy_eV_per_atom": -1.624, "structure_is_from": "the Materials Project"}], "energy_above_that_mixture_meV_per_atom": 36}, "structure": {"cell": {"a": 7.944, "c": 22.006}, "sites": [["Na", "3a", 0, 0, 0], ["Na", "3a", 0, 0, 0.486], ["Tl", "3a", 0, 0, 0.1839], ["Y", "3a", 0, 0, 0.6712], ["I", "9b", 0.002, 0.3211, 0.746], ["I", "9b", 0.0148, 0.6289, 0.2525]], "relaxed_in": "r²SCAN+rVV10", "before_relaxation": {"source": "a calculated one from the Alexandria database", "space_group": "R3", "cell": {"a": 8.14, "c": 22.421}, "sites": [["Na", "3a", 0, 0, 0], ["Na", "3a", 0, 0, 0.4868], ["Tl", "3a", 0, 0, 0.1876], ["Y", "3a", 0, 0, 0.6748], ["I", "9b", 0.008, 0.3196, 0.7481], ["I", "9b", 0.0239, 0.6355, 0.2565]]}}, "notes_on_the_results": {"notes": ["Through its 6 I, Na1 shares a face with 1 Tl, edges with 3 Y, and corners with 6 Na (Na–I–Na 127 to 144°) and 3 Tl. Through its 6 I, Na2 shares a face with 1 Y, edges with 3 Tl, and corners with 6 Na (Na–I–Na 127 to 144°) and 3 Y. Through its 6 I, Tl shares a face with 1 Na, edges with 3 Na, and corners with 3 Na and 6 Y. Through its 6 I, Y shares a face with 1 Na, edges with 3 Na, and corners with 3 Na and 6 Tl.", "No moments survive from a start with parallel spins.", "The band gap is indirect, from a point near k = (0.25, −0.06, 0.15) to the zone-boundary point k = (0.5, 0, 0.5). At their nearest, the two edges' k-points lie 0.28 Å⁻¹ apart. The least direct gap lies at a point near k = (0.35, −0.05, 0.28). Here k is in the reciprocal axes of the conventional cell."], "on_the_method": {"known_error": "On compounds with a large volume per atom in our tests, it missed measured formation enthalpies by 0.06 eV per atom and volumes by 1.7% on average. Its competing phases and elements may have used any of our builds. Put on one zero, their energies agreed within 0.13 meV per atom in nine of ten, but about one magnetic run in fifty ended in another state."}}, "run_times": {"relaxation_and_ground_state": ["The learned potential PET-MAD, first guess at the structure, which DFT may not use (10 atoms): 16 s on 4 vCPUs (AMD EPYC).", "Our DFT code, r²SCAN+rVV10 single point, 2 runs (10 atoms): 12 s (16 k-points) and 19 s (25 k-points, spin-polarised) on 4 vCPUs (Intel Xeon).", "Our DFT code, r²SCAN+rVV10 relaxation (10 atoms, 25 k-points, 5 steps): 29 s on 4 vCPUs (Intel Xeon).", "Our DFT code, r²SCAN+rVV10 relaxation (10 atoms, 100 k-points, 2 steps): 11 s on 16 vCPUs (Intel Xeon).", "Our DFT code, r²SCAN+rVV10 single point with band energies, 3 runs (10 atoms, 25 k-points): from 12 s (bands at 42 k-points) to 23 s (bands at 73 k-points) on 16 vCPUs (Intel Xeon), summing to 49 s.", "Our DFT code, r²SCAN+rVV10+SOC single point with band energies, 2 runs (10 atoms, 16 k-points): 17 s (with a search for the band edges over many further k-points) and 21 s (bands at 12 k-points) on 16 vCPUs (Intel Xeon).", "Together these used 31 vCPU-minutes."]}}